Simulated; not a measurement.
{"series": "F at the O vacancy of amorphous Al₂O₃ in a stack of Al₂O₃ on Al₀.₂₅Ga₀.₇₅N(0001), by its depth at interface 1, the Ga face, (0001), of Al₀.₂₅Ga₀.₇₅N under Al₂O₃", "what_changes": "its depth, and with it the local bonds and strain, which differ from site to site", "about": "These values are gathered from the members' own records, and the series may have further members that aren't given here. A pair of members is compared in the methods that have both. The methods disagree on it if two put it in opposite orders, each by more than any stated margin, and it's otherwise too close to tell if one is within that margin. Signs are counted likewise. A percentage is null where the mean size is within the margin. Agreement between methods doesn't show that they're right.", "quantities": [{"quantity": "the binding energy against the free atoms or radicals, in eV, with the Fermi level at mid-gap in Al₀.₂₅Ga₀.₇₅N", "methods_and_checks": ["Plane-wave PAW DFT, with waves that fade out about a cutoff of 510 eV and end at 561, the one k-point (¼, ¼, ¼) and 0.01 eV of Gaussian smearing. The meta-GGA r²SCAN and the screened hybrid HSE06 each relaxed all the atoms, at a fixed lattice. The learned potential PET-MAD proposed the forms. Each defect is in its lowest held charge, and a group such as OH is whole unless a note says otherwise. A layer's band edges are calculated apart, in the same functional on a k-mesh, and lined up by the potential at its inner atoms. They are the bulk material's, and lack a thin layer's confinement, though a monolayer's are those of the lone sheet. A crystal's have r²SCAN's shift from spin–orbit coupling, which nothing else has, and a glass's lie in the tails of its bands. Against 10 measured activation energies of H₂'s reaction with dangling bonds and of the H's loss, with zero-point terms, HSE06 was 0.35 eV off on average (16% of their size). That missed our marks, but beat predicting no change between like cases. The others' mean misses were: HISS 0.36 eV (17%), r²SCAN 0.39 eV (18%). At the Si and Ge of a channel, its barriers counted from H₂ in the gas were on average 0.33 eV too low (21%), and its energies to free an H atom 0.48 eV too high (18%). Some of the measured barriers count from H₂ dissolved in the oxide, which could move that first error by 0.1 eV (6%) either way. Those are all in Si, SiGe, SiC or SiO₂, and no other material's, passivant's or step's energy was checked. r²SCAN's anharmonic X–H stretches were on average 2.6% from 12 measured ones, some of them on free surfaces. That failed our check, as it did no better between like cases than predicting no change. Against 10 measured levels of dangling bonds at Si and SiC under SiO₂, HSE06 was 0.58 eV off on average (28% of the gap). That failed our check, as it did no better between like cases than predicting no change. On Si its +1/0 levels were on average 0.31 eV too low (28%), and its 0/−1 levels 0.13 eV too high (12%). On SiC those of a C adatom over a second-layer C, which may not be the measured centre, were 2.01 eV too high (62%). On the hollow site, which was tried afterwards, its +1/0 level was 0.43 eV too low (13%), and its 0/−1 level 0.92 eV too high (28%). Against 46 measured levels of main-group defects in bulk crystals, placed in the middle of such stacks' channels, HSE06 gave a value for 43, and was 0.13 eV off on average (7% of the gap). That missed our marks, but beat predicting no change between like cases. Against 24 measured levels of transition metals placed likewise, HSE06 was 0.18 eV off on average (13% of the gap). That passed our check. Against 9 measured levels in insulators, which are less surely assigned, HSE06 gave a value for 7, and was 0.54 eV off on average (8% of the insulator's calculated gap), mostly too low. That missed our marks, but beat predicting no change between like cases. Against 36 measured valence offsets at insulators, HSE06 was 0.73 eV off on average (36% of their size), mostly too low. That missed our marks, but beat predicting no change between like cases. HSE06's isotropic hyperfine couplings were a median of 22% from 9 measured ones. That missed our marks, but beat predicting no change between like cases. For Al₂O₃ on Al₀.₂₅Ga₀.₇₅N(0001), the HSE06 barrier for holes from Al₀.₂₅Ga₀.₇₅N into amorphous Al₂O₃, at its (0001) face, is 0.77 eV (77%) under the median of 2 laboratories' measurements. For Al₂O₃ on Al₀.₂₅Ga₀.₇₅N(0001), the HSE06 barrier for electrons from Al₀.₂₅Ga₀.₇₅N into amorphous Al₂O₃, at its (0001) face, is 0.64 eV (30%) under one laboratory's measurement. On Al₂O₃ on Al₀.₂₅Ga₀.₇₅N(0001): The disorder of so small a cell leaves a built-in field of about 0.6 V/nm in the film, in HSE06, which shifts its levels with depth. The Al₂O₃ has partly ordered, following the crystal, with its O in five planes, so it is no true glass, though its band edges are taken as the glass's."], "members": [{"member": "at a depth of 0.8 Å (O161, which was bonded to two Al and one Ga)", "note": "At mid-gap HSE06 has the charge +2 when bare, and +1 with the passivant. Bare: In r²SCAN charge +2 lies 0.18 eV lower, by its relaxation alone, once the defect has moved to a site nearby, which isn't counted here.", "HSE06": 5.85, "HISS": 6.05, "r²SCAN": 6.36}, {"member": "at a depth of 1.1 Å (O164, which was bonded to two Al and one Ga)", "note": "At mid-gap HSE06 has the charge +2 when bare, and +1 with the passivant.", "HSE06": 5.8, "HISS": 5.85, "r²SCAN": 6.31}, {"member": "at a depth of 2.7 Å (O234, which was bonded to four Al)", "note": "At mid-gap HSE06 has the charge +2 when bare, and +1 with the passivant. Bare: In HSE06 these atoms have left their sites in the clean stack, by up to 2.3 Å: in charge 0, Al189 and Al276. The energies and levels of such a charge include that rearrangement. With the passivant: In charge +1 the atoms ended in different forms in HSE06 and r²SCAN, so part of their difference is one of structure.", "HSE06": 3.94, "HISS": 4.1, "r²SCAN": 4.41}, {"member": "at a depth of 4.8 Å (O207, which was bonded to three Al)", "note": "At mid-gap HSE06 has the charge +2 when bare, and +1 with the passivant. Bare: In r²SCAN charge +2 lies 2.91 eV lower, by its relaxation alone, once the defect has moved to a site nearby, which isn't counted here. Bare: In charge +2 the atoms ended in different forms in HSE06 and r²SCAN, so part of their difference is one of structure. ", "HSE06": 6.07, "HISS": 6.22, "r²SCAN": 6.85}], "agreement": {"margin": 0.05, "all methods": {"on_each_member's_sign": {"agree": 4, "disagree": 0}, "on_each_pair's_order": {"agree": 5, "disagree": 0, "too_close_to_tell": 1}}, "HISS against HSE06": {"on_each_member's_sign": {"agree": 4, "disagree": 0}, "on_each_pair's_order": {"agree": 5, "disagree": 0, "too_close_to_tell": 1}, "mean_difference": 0.14, "mean_absolute_difference_as_percent_of_the_mean_size": 2.6, "mean_absolute_difference_in_changes_between_members_as_percent_of_their_mean_size": 7.1}, "r²SCAN against HSE06": {"on_each_member's_sign": {"agree": 4, "disagree": 0}, "on_each_pair's_order": {"agree": 5, "disagree": 0, "too_close_to_tell": 1}, "mean_difference": 0.568, "mean_absolute_difference_as_percent_of_the_mean_size": 10.5, "mean_absolute_difference_in_changes_between_members_as_percent_of_their_mean_size": 14.4}}}, {"quantity": "the energy that passivation takes up, in eV, with atoms exchanged with their elements and the Fermi level at mid-gap in Al₀.₂₅Ga₀.₇₅N", "methods_and_checks": ["Plane-wave PAW DFT, with waves that fade out about a cutoff of 510 eV and end at 561, the one k-point (¼, ¼, ¼) and 0.01 eV of Gaussian smearing. The meta-GGA r²SCAN and the screened hybrid HSE06 each relaxed all the atoms, at a fixed lattice. The learned potential PET-MAD proposed the forms. Each defect is in its lowest held charge, and a group such as OH is whole unless a note says otherwise. A layer's band edges are calculated apart, in the same functional on a k-mesh, and lined up by the potential at its inner atoms. They are the bulk material's, and lack a thin layer's confinement, though a monolayer's are those of the lone sheet. A crystal's have r²SCAN's shift from spin–orbit coupling, which nothing else has, and a glass's lie in the tails of its bands. Against 10 measured activation energies of H₂'s reaction with dangling bonds and of the H's loss, with zero-point terms, HSE06 was 0.35 eV off on average (16% of their size). That missed our marks, but beat predicting no change between like cases. The others' mean misses were: HISS 0.36 eV (17%), r²SCAN 0.39 eV (18%). At the Si and Ge of a channel, its barriers counted from H₂ in the gas were on average 0.33 eV too low (21%), and its energies to free an H atom 0.48 eV too high (18%). Some of the measured barriers count from H₂ dissolved in the oxide, which could move that first error by 0.1 eV (6%) either way. Those are all in Si, SiGe, SiC or SiO₂, and no other material's, passivant's or step's energy was checked. r²SCAN's anharmonic X–H stretches were on average 2.6% from 12 measured ones, some of them on free surfaces. That failed our check, as it did no better between like cases than predicting no change. Against 10 measured levels of dangling bonds at Si and SiC under SiO₂, HSE06 was 0.58 eV off on average (28% of the gap). That failed our check, as it did no better between like cases than predicting no change. On Si its +1/0 levels were on average 0.31 eV too low (28%), and its 0/−1 levels 0.13 eV too high (12%). On SiC those of a C adatom over a second-layer C, which may not be the measured centre, were 2.01 eV too high (62%). On the hollow site, which was tried afterwards, its +1/0 level was 0.43 eV too low (13%), and its 0/−1 level 0.92 eV too high (28%). Against 46 measured levels of main-group defects in bulk crystals, placed in the middle of such stacks' channels, HSE06 gave a value for 43, and was 0.13 eV off on average (7% of the gap). That missed our marks, but beat predicting no change between like cases. Against 24 measured levels of transition metals placed likewise, HSE06 was 0.18 eV off on average (13% of the gap). That passed our check. Against 9 measured levels in insulators, which are less surely assigned, HSE06 gave a value for 7, and was 0.54 eV off on average (8% of the insulator's calculated gap), mostly too low. That missed our marks, but beat predicting no change between like cases. Against 36 measured valence offsets at insulators, HSE06 was 0.73 eV off on average (36% of their size), mostly too low. That missed our marks, but beat predicting no change between like cases. HSE06's isotropic hyperfine couplings were a median of 22% from 9 measured ones. That missed our marks, but beat predicting no change between like cases. For Al₂O₃ on Al₀.₂₅Ga₀.₇₅N(0001), the HSE06 barrier for holes from Al₀.₂₅Ga₀.₇₅N into amorphous Al₂O₃, at its (0001) face, is 0.77 eV (77%) under the median of 2 laboratories' measurements. For Al₂O₃ on Al₀.₂₅Ga₀.₇₅N(0001), the HSE06 barrier for electrons from Al₀.₂₅Ga₀.₇₅N into amorphous Al₂O₃, at its (0001) face, is 0.64 eV (30%) under one laboratory's measurement. On Al₂O₃ on Al₀.₂₅Ga₀.₇₅N(0001): The disorder of so small a cell leaves a built-in field of about 0.6 V/nm in the film, in HSE06, which shifts its levels with depth. The Al₂O₃ has partly ordered, following the crystal, with its O in five planes, so it is no true glass, though its band edges are taken as the glass's."], "members": [{"member": "at a depth of 0.8 Å (O161, which was bonded to two Al and one Ga)", "note": "At mid-gap HSE06 has the charge +2 when bare, and +1 with the passivant. Bare: In r²SCAN charge +2 lies 0.18 eV lower, by its relaxation alone, once the defect has moved to a site nearby, which isn't counted here.", "HSE06": -5.07, "HISS": -5.41, "r²SCAN": -5.5}, {"member": "at a depth of 1.1 Å (O164, which was bonded to two Al and one Ga)", "note": "At mid-gap HSE06 has the charge +2 when bare, and +1 with the passivant.", "HSE06": -5.02, "HISS": -5.2, "r²SCAN": -5.46}, {"member": "at a depth of 2.7 Å (O234, which was bonded to four Al)", "note": "At mid-gap HSE06 has the charge +2 when bare, and +1 with the passivant. Bare: In HSE06 these atoms have left their sites in the clean stack, by up to 2.3 Å: in charge 0, Al189 and Al276. The energies and levels of such a charge include that rearrangement. With the passivant: In charge +1 the atoms ended in different forms in HSE06 and r²SCAN, so part of their difference is one of structure.", "HSE06": -3.16, "HISS": -3.45, "r²SCAN": -3.55}, {"member": "at a depth of 4.8 Å (O207, which was bonded to three Al)", "note": "At mid-gap HSE06 has the charge +2 when bare, and +1 with the passivant. Bare: In r²SCAN charge +2 lies 2.91 eV lower, by its relaxation alone, once the defect has moved to a site nearby, which isn't counted here. Bare: In charge +2 the atoms ended in different forms in HSE06 and r²SCAN, so part of their difference is one of structure. ", "HSE06": -5.3, "HISS": -5.58, "r²SCAN": -5.99}], "agreement": {"margin": 0.05, "all methods": {"on_each_member's_sign": {"agree": 4, "disagree": 0}, "on_each_pair's_order": {"agree": 5, "disagree": 0, "too_close_to_tell": 1}}, "HISS against HSE06": {"on_each_member's_sign": {"agree": 4, "disagree": 0}, "on_each_pair's_order": {"agree": 5, "disagree": 0, "too_close_to_tell": 1}, "mean_difference": -0.273, "mean_absolute_difference_as_percent_of_the_mean_size": 5.9, "mean_absolute_difference_in_changes_between_members_as_percent_of_their_mean_size": 7.6}, "r²SCAN against HSE06": {"on_each_member's_sign": {"agree": 4, "disagree": 0}, "on_each_pair's_order": {"agree": 5, "disagree": 0, "too_close_to_tell": 1}, "mean_difference": -0.488, "mean_absolute_difference_as_percent_of_the_mean_size": 10.5, "mean_absolute_difference_in_changes_between_members_as_percent_of_their_mean_size": 14.1}}}]}